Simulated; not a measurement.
{"formula": "Ti3Ge", "space_group": "I-4", "property": "dilute substitutional solute", "of": {"solute": "Pt"}, "method": {"name": "r²SCAN supercell, relaxed in a fixed cell and corrected for its strain", "program": "dft", "known_error": "In pure non-magnetic metals, plain r²SCAN missed 22 measured heats of solution by 0.13 eV on average and up to 0.5, 32 changes of volume by 0.6 Å³ and up to 3.8, with transition metals' the worst, and 18 bindings with a vacancy by 0.07 eV and up to 0.2, and all three heats at saturation were 0.3 to 0.7 eV too high; no compound was checked; no magnet was checked in this functional."}, "notes": ["One atom of Pt took the place of one of Ge or Ti in an antiferromagnetic supercell of 48 atoms that repeats every 10.2 Å, and the atoms were relaxed in the fixed cell. Each of four unlike sites was calculated.", "An element's sites are numbered in the order in which the structure lists them.", "The remaining notes are on the crystal's structure and ground state.", "A real form can lie above another if it is made at high pressure or temperature. DFT can also misrank two forms, as r²SCAN puts rutile above anatase, and hcp Co above bcc."], "caution": "The crystal's structure or ground state is in some doubt; see the notes after the results.", "structure": {"cell": {"a": 10.205, "c": 5.143}, "sites": [["Ti", "8g", 0.0281, 0.1449, 0.2312], ["Ti", "8g", 0.0833, 0.6073, 0.0357], ["Ti", "8g", 0.1843, 0.7172, 0.4933], ["Ge", "8g", 0.037, 0.2081, 0.7262]], "relaxed_in": "r²SCAN", "starting_structure": "a calculated one from the Materials Project"}, "values": {"heat_of_solution_from_its_element_eV": null, "heat_of_solution_at_saturation_eV": null, "change_of_volume_Å3_per_solute_atom": null}, "ground_state": {"method": "r²SCAN", "program": "dft", "energy_above_hull_meV_per_atom": 16, "magnetic_order": "antiferromagnetic", "kind_of_order_is_decided_in_this_method": false}, "notes_on_the_results": {"notes": ["With the Pt on Ge, a check fails. It changes the moments of atoms over 5.1 Å away by up to 0.6 μB, so the supercell has left the crystal's magnetic state. With the Pt on Ti2, a check fails. It changes the moments of atoms over 5.1 Å away by up to 0.3 μB, so the supercell has left the crystal's magnetic state. So the numbers below are only as calculated, and none counts as a value.", "Its heat of solution on Ge is −1.89 eV, counted from fcc Pt (space group Fm-3m), so dissolving it gives off heat. That is for the growth of the host that favours the solute most, with a chemical potential, counted from the element at 0 K, of −2.01 eV for Ge, in equilibrium with elemental Ti and solid Ti₂Ge from Alexandria. The heat would be −1.37 eV on Ti2, −1.30 eV on Ti3 and −0.41 eV on Ti1, in the growth that favours each. At saturation the heat on Ge is 0.89 eV, with chemical potentials, counted from the elements at 0 K, of −2.78 eV for Pt and −2.01 eV for Ge, in equilibrium with elemental Ti, solid Ti₂Ge from Alexandria and solid Ti₃Pt from the Materials Project. That heat depends on how stable solid Ti₂Ge really is, for which only a predicted structure was used. The higher the heat at saturation, the less dissolves.", "With the Pt on Ge, relaxing moves the nearest atoms: 9 Ti by between 0.14 Å inwards and 0.15 Å outwards. The Pt ends 0.25 Å off the site, and as nearest neighbours has 9 Ti at 2.54 to 2.98 Å. By the cell's stress and the host's bulk modulus, each atom of Pt would swell the crystal by 1.0 Å³, or 6% of a mean atom's volume. The Pt itself has next to no moment. The cell has a net moment of 1.03 μB.", "On Ti3 the Pt would change the volume by −4.9 Å³, and has 3 Ge at 2.60 to 2.87 Å and 9 Ti at 2.78 to 3.16 Å.", "With the Pt on Ti1, a check fails. It changes the moments of atoms over 5.1 Å away by up to 0.5 μB, so the supercell has left the crystal's magnetic state. That bears only on a much dearer site's figure.", "No site between the atoms was calculated. Each cell was relaxed again after the Pt had been pushed 0.3 Å off its place, so that no symmetry could hold it. That gained no more than 0.02 eV. A lower form may still have been missed. Zero-point motion and the entropy of vibrations are left out.", "The remaining notes are on the crystal's structure and ground state.", "Another structure of this formula, one built by analogy in space group P4_2/n, lies 10 meV per atom below the crystal.", "The magnetic order is undecided, since the lowest states are too close to rank with confidence. DFT often gives a metal weak moments that the real one lacks, so this one's may not be real."]}, "run_times": {"this_property": ["Choice of a supercell: 2 s on 16 vCPUs (AMD EPYC).", "r²SCAN single point (16 atoms, 600 k-points, spin-polarised): 5.0 min on 16 vCPUs (AMD EPYC).", "r²SCAN single point, 14 runs (spin-polarised): from 99 s (48 atoms, 3×3×3 k-mesh) to 28 min (48 atoms, 200 k-points) on 16 vCPUs, summing to 2.0 h.", "r²SCAN relaxation in a fixed cell, 12 runs (48 atoms, 3×3×3 k-mesh, spin-polarised): from 4.1 min (5 steps) to 13 min (8 steps) on 16 vCPUs (AMD EPYC), summing to 80 min.", "Together these used 55 vCPU-hours.", "Its runs, timed or not, include those on the perfect crystal, but not any shared ones behind its elements' energies and its competing phases."]}}